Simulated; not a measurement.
{"formula": "LaSAt", "space_group": "R-3m", "property": "electric field gradients and quadrupole couplings", "method": {"name": "r²SCAN+rVV10", "program": "dft", "known_error": "In our tests on 74 crystals, 83 quadrupole couplings of various elements lay typically 10% from the measured ones, and within 25% four times in five, though small ones can be far off."}, "notes": ["The gradients are for atoms at rest. Vzz is the tensor's principal value of largest size. A coupling is the size of eQVzz/h, for the isotope's tabulated quadrupole moment Q (Stone, IAEA, INDC(NDS)-0833, 2021).", "Spin–orbit coupling is left out, which can move the gradients at and beside At. In our tests it moved some heavy elements' by next to nothing, and Bi's in Bi₂Se₃ by over half.", "We haven't compared a gradient at At with measurement, so the known error doesn't cover it.", "The remaining notes are on the crystal's structure and ground state.", "Nearly all the compounds of At from which the hull is built are copies of like elements' compounds, so a missing competing phase is likelier than usual.", "Spin–orbit coupling, left out unless a result names it, is strong in At. In our r²SCAN tests it raised four astatides' formation energies by 0.2 eV per At atom, lowered KAtF₄'s by as much, and narrowed the astatides' gaps by up to 0.9 eV.", "The gap in r²SCAN+rVV10 is typically 20 to 30% too narrow, by our tests.", "With spin–orbit coupling a gap in r²SCAN+rVV10 is usually too narrow, so it needn't be nearer the real one than the gap without."], "structure": {"cell": {"a": 4.731, "c": 33.71}, "sites": [["La", "6c", 0, 0, 0.1127], ["S", "6c", 0, 0, 0.1983], ["At", "6c", 0, 0, 0.3828]], "relaxed_in": "r²SCAN+rVV10", "starting_structure": "a guess, made by putting other elements into another crystal's structure, with its cell estimated from like compounds, by learned potentials and a fit to DFT's volumes"}, "values": {"sites": {"La": {"Vzz_1e21_V_per_m2": 2.95, "asymmetry": 0.0, "Vzz_axis": "along c (towards a neighbouring S)", "isotope": "139La", "quadrupole_coupling_size_MHz": 14.7, "highest_NQR_line_MHz": 3.15}, "S": {"Vzz_1e21_V_per_m2": -0.72, "asymmetry": 0.0, "isotope": "33S", "quadrupole_coupling_size_MHz": 1.21, "highest_NQR_line_MHz": 0.607}, "At": {"Vzz_1e21_V_per_m2": 3.16, "asymmetry": 0.0}}}, "ground_state": {"method": "r²SCAN+rVV10", "program": "dft", "energy_above_hull_meV_per_atom": 0, "magnetic_order": "none"}, "run_times": {"this_property": ["r²SCAN+rVV10 single point with electric field gradients (6 atoms, 242 k-points): 29 s on 4 vCPUs (Intel Xeon)."]}}